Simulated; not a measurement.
{"formula": "La[B(OH)4](SO4)·H2O", "space_group": "P-1", "property": "Bader charges", "method": {"name": "r²SCAN+rVV10, with Bader's analysis of the density", "program": "our DFT code", "known_error": "In our tests on over 100 crystals, our DFT code's and VASP's mean charges of an element differed by 0.01 e in the median, and by about 0.3 e at most, in perchlorates, where our DFT code's match a calculation with all the electrons."}, "notes": ["Sites are numbered by element in the order of the structure's list, and are given only where an element's atoms differ by 0.05 e or more.", "A Bader charge is not an oxidation state: in a salt it's usually smaller, and in an alloy it also counts how the atoms share the space.", "Our own script averages the atoms' charges, and gives any maximum of the density on a bond between two like atoms of a non-metal or metalloid to those atoms.", "The remaining notes are on the crystal's structure and ground state.", "The gap in r²SCAN+rVV10 is typically 20 to 30% too narrow, by our tests."], "structure": {"cell": {"a": 6.281, "b": 6.808, "c": 8.569, "alpha": 81.69, "beta": 77.11, "gamma": 87.08}, "sites": [["La", "2i", 0.099, 0.1916, 0.2678], ["H", "2i", 0.0193, 0.7483, 0.0723], ["H", "2i", 0.162, 0.4118, 0.8989], ["H", "2i", 0.2857, 0.0685, 0.803], ["H", "2i", 0.3541, 0.5207, 0.6867], ["H", "2i", 0.4396, 0.7784, 0.9885], ["H", "2i", 0.4634, 0.1869, 0.489], ["B", "2i", 0.3998, 0.7857, 0.7563], ["S", "2i", 0.2376, 0.7224, 0.3159], ["O", "2i", 0.0965, 0.8348, 0.4399], ["O", "2i", 0.1072, 0.2872, 0.9653], ["O", "2i", 0.1321, 0.5372, 0.3106], ["O", "2i", 0.2342, 0.9455, 0.7827], ["O", "2i", 0.246, 0.8556, 0.1592], ["O", "2i", 0.2636, 0.6193, 0.7445], ["O", "2i", 0.4255, 0.1712, 0.3877], ["O", "2i", 0.4561, 0.6891, 0.349], ["O", "2i", 0.4789, 0.2547, 0.1153]], "relaxed_in": "r²SCAN+rVV10", "starting_structure": "a calculated one from the Open Quantum Materials Database"}, "values": {"mean_charges_e": {"La": 2.35, "H": 0.63, "B": 2.44, "S": 4.08, "O": -1.41}, "charges_of_unlike_sites_e": {"O1": -1.43, "O2": -1.26, "O3": -1.43, "O4": -1.41, "O5": -1.42, "O6": -1.42, "O7": -1.43, "O8": -1.42, "O9": -1.43}, "mean_basin_volumes_Å3": {"La": 17.4, "H": 1.9, "B": 1.2, "S": 3.5, "O": 15.8}}, "ground_state": {"method": "r²SCAN+rVV10", "program": "our DFT code", "energy_above_hull_meV_per_atom": 0, "magnetic_order": "none"}, "run_times": {"this_property": ["Our DFT code, r²SCAN+rVV10 single point with Bader charges (36 atoms, 120 k-points): 33 s on 16 vCPUs (Intel Xeon)."]}}